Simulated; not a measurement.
{"property": "XPS core-level shifts at a defect", "host": "rutile SnO₂", "formula": "SnO2", "space_group": "P4_2/mnm", "defect": "Zn on a site of Sn next to a vacancy of O", "symbol": "Zn_Sn–v_O(0)", "charge": 0, "series": ["Core-level shifts of Zn in rutile SnO₂", "Core-level shifts of the host's atoms around a guest on a site of Sn next to a vacancy of O in rutile SnO₂"], "method": "Every value is calculated by DFT, and not measured, in the plane-wave PAW program VASP 6.6.1. The cell has 120 sites, on a lattice from r²SCAN in our DFT code, with one mean-value k-point, a cutoff of 410 eV, a finer grid for the density than usual and the PAW files O, Sn_d and Zn. The start is the lowest state of this charge in an earlier search of many sites, shapes and spins, in r²SCAN and HSE06. Its relaxation is in the meta-GGA r²SCAN, as a closed shell. That state's bonds, charges and core levels are used to choose at most three atoms, within 5.5 Å of the defect. On that structure, r²SCAN, the screened hybrid HSE06 and the GGA PBEsol give each one's binding energy as the difference of two total energies (ΔSCF), without and with a whole core hole. Its electron leaves the cell, the valence electrons relax, and the atoms and the other core electrons are held. The hole has no spin, and there is no spin–orbit coupling. Such an energy holds a constant of the PAW file, so only its shift is given, from a reference in the same supercell. Our own code aligns each cell with the perfect one by its far atoms' core levels, and takes out the potential of a charged defect's images, as Kumagai and Oba's point charges (Phys. Rev. B 89, 195205) in the crystal's calculated static permittivity. Bader charges are from critic2, with the smooth valence density summed in the whole density's basins, so they can differ from all-electron ones. The warm-ups start from neutral atoms' density, which in a charged cell draws a harmless warning from VASP's mixer (BRMIX).", "definitions": "A positive shift is to a higher binding energy. It's that between two peaks of one sample, with one Fermi level, in the limit of few defects. A defect that moves the Fermi level also moves all the peaks together, which isn't counted. A charged defect's own potential is counted, with no screening by free carriers or by a nearby defect of the other sign. The initial-state part is from the Kohn–Sham core level in the ground state, and the screening part is the rest, which is negative where the electrons screen the hole better than at the reference. The final state is the one that an SCF with a closed shell reached, and there are no satellites, widths or intensities. Few atoms lie beside a dilute defect, so a shift doesn't show that its peak could be seen. A small v is a vacancy.", "lab_check": "This method missed its lab check, whose mark was a mean miss of 25%. On 36 shifts of a host's atom with one or two known bonds changed, r²SCAN's mean miss was 0.63 eV, or 56% of the measured shifts' mean size (59% in HSE06 and 52% in PBEsol). Of the 34 that were measured at 0.3 eV or more, it gave 33 the right sign and 1 almost no shift, but it gave the smaller shift of Si–H in silicon the wrong sign. All are lines of O, C, Si, Ge or As, so no metal's line was checked, and none was measured at a lone defect in a bulk crystal. They are of the same bond at a surface, at an interface or in a film, where its strain, screening and charge differ. Our shift was too large in 13 of the 14 where our defect was charged (mostly O–H), and too small in 15 of the 22 where it was neutral. On 6 shifts between two forms of a guest, mostly in heavily doped or implanted samples, r²SCAN's mean miss was 2.55 eV (89%), with every sign right. Most of that miss is from two shifts in SiO₂ between forms of opposite charge, which it made about 2.5 times too large.", "known_error": "In our tests in r²SCAN, a cell about twice as large moved 35 shifts at 16 charged defects by a mean 0.02 eV (1.5% of their mean size) and at most 0.08, and 12 shifts at 6 neutral ones by a mean 0.04 eV (6%) and at most 0.15, at a deep defect in silicon. A cutoff of 600 eV with harder PAW files for the light elements moved 20 shifts by a mean 0.01 eV (0.7%). Like atoms' core levels in the perfect cells differ by up to 0.04 eV, and mostly by under 0.01, so a shift of under 0.1 eV means little. Searching 61 defects again, with three times the random moves, found a lower state at 7 of their 183 stable charges (4%).", "lines": [{"line": "Zn 2p", "atom": "Zn1", "which": "the defect's own Zn", "neighbours_in_r²SCAN": "5 O at 1.96 to 2.10 Å", "Bader_charge_in_r²SCAN_e": 1.38, "against": "the line of Zn_Sn(-2) in the same crystal", "shift_eV": {"r²SCAN": 1.18, "HSE06": 1.21, "PBEsol": 1.14}, "agreement_between_methods": "The three methods agree on the sign. They span 0.07 eV, or 6% of their mean size.", "parts_in_r²SCAN_eV": {"initial_state": 1.39, "screening": -0.21}, "alignment_and_images_included_in_r²SCAN_eV": 0.58, "reference_sites_in_r²SCAN": [{"neighbours": "6 O at 2.08 to 2.11 Å", "Bader_charge_e": 1.43}]}, {"line": "O 1s", "atom": "O6", "which": "the O whose bonds the defect changes most, or one of several such, which is on or near a site of its own, 2.1 Å from the nearest part of the defect", "neighbours_in_r²SCAN": "2 Sn at 2.00 to 2.02 Å and 1 Zn at 2.10 Å", "Bader_charge_in_r²SCAN_e": -1.28, "against": "the line of O in the perfect crystal", "shift_eV": {"r²SCAN": -0.89, "HSE06": -0.91, "PBEsol": -0.8}, "agreement_between_methods": "The three methods agree on the sign. They span 0.11 eV, or 13% of their mean size.", "parts_in_r²SCAN_eV": {"initial_state": -0.85, "screening": -0.04}, "alignment_and_images_included_in_r²SCAN_eV": -0.2, "reference_sites_in_r²SCAN": [{"neighbours": "3 Sn at 2.06 to 2.07 Å", "Bader_charge_e": -1.29}]}, {"line": "Sn 3d", "atom": "Sn7", "which": "the Sn whose bonds the defect changes most, or one of several such, which is on or near a site of its own, 2.3 Å from the nearest part of the defect", "neighbours_in_r²SCAN": "5 O at 1.95 to 2.04 Å", "Bader_charge_in_r²SCAN_e": 2.48, "against": "the line of Sn in the perfect crystal", "shift_eV": {"r²SCAN": 0.56, "HSE06": 0.61, "PBEsol": 0.52}, "agreement_between_methods": "The three methods agree on the sign. They span 0.09 eV, or 16% of their mean size.", "parts_in_r²SCAN_eV": {"initial_state": 0.62, "screening": -0.06}, "alignment_and_images_included_in_r²SCAN_eV": -0.2, "reference_sites_in_r²SCAN": [{"neighbours": "6 O at 2.06 to 2.07 Å", "Bader_charge_e": 2.58}]}], "structure_in_r²SCAN": {"shape": "One Zn lies on a 6-fold site of Sn, with 5 O at 1.96 to 2.10 Å. A 3-fold site of O is empty, 2.29 Å from the Zn.", "largest_force_eV_per_Å": 0.02, "nearest_and_most_shifted_atoms": {"columns": "atom, x, y and z (Å from the defect's middle), Bader charge (e), and initial-state shift (eV; O 1s, Sn 3d and Zn 2p) from its own site in the perfect crystal, or for one of the defect's own atoms from its reference", "rows": ["Zn1 0.534 -0.531 -0.862 +1.38 +1.39", "O2 1.368 -1.367 -2.429 -1.29 -0.82", "O3 1.273 -1.272 0.880 -1.25 -0.07", "O4 1.792 1.080 -0.707 -1.26 -0.60", "O5 -1.066 -1.809 -0.710 -1.27 -0.61", "O6 -0.519 0.525 -2.340 -1.28 -0.85", "Sn7 -2.146 2.152 0.850 +2.48 +0.62", "Sn8 0.554 -0.553 2.576 +2.47 +0.48", "O9 -2.829 1.014 2.401 -1.27 +0.47", "O10 -1.010 2.838 2.399 -1.27 +0.45", "O11 -2.858 1.035 -0.684 -1.27 +0.34", "O12 1.777 1.069 2.447 -1.28 +0.25", "O13 -1.039 2.876 -0.687 -1.27 +0.33", "O14 -1.063 -1.784 2.450 -1.28 +0.26", "Sn15 0.395 -0.388 -3.891 +2.59 -0.48", "O16 -0.489 0.491 4.039 -1.28 +0.17"]}, "references": {"Zn_Sn(-2)": "One Zn lies on a 6-fold site of Sn, with 6 O at 2.08 to 2.11 Å."}, "primitive_cell_Å": ["0.0000 0.0000 3.2007", "4.7596 0.0000 0.0000", "0.0000 4.7596 0.0000"], "supercell_matrix": [[-2, 2, -1], [2, -1, -2], [-2, -2, 1]], "nearest_image_Å": 12.4}, "run_times": ["r²SCAN relaxation in VASP, with core levels and a triplet's single point, 2 runs (119 to 120 atoms): 540 to 681 s each on 16 vCPUs (AMD EPYC).", "r²SCAN relaxation of the perfect cell in VASP, with core levels (120 atoms): 289 s on 16 vCPUs (AMD EPYC).", "r²SCAN single point in VASP, and its Bader charges in critic2, 3 runs (119 to 120 atoms): 296 to 354 s each on 16 vCPUs (AMD EPYC, Intel Xeon).", "r²SCAN single points without a core hole and with each, in VASP, from a semilocal warm-up, 4 runs (119 to 120 atoms): 353 to 1,013 s each on 16 vCPUs (AMD EPYC).", "HSE06 single point without a core hole, in VASP, from a semilocal warm-up, 3 runs (119 to 120 atoms): 820 to 998 s each on 16 vCPUs (AMD EPYC).", "HSE06 single point with a core hole, in VASP, from a semilocal warm-up, 6 runs (119 to 120 atoms): 551 to 1,125 s each on 16 vCPUs (AMD EPYC, Intel Xeon).", "PBEsol single points without a core hole and with each, in VASP, from a semilocal warm-up, 4 runs (119 to 120 atoms): 227 to 579 s each on 16 vCPUs (AMD EPYC).", "PBEsol single point without a core hole, in VASP, from a semilocal warm-up (120 atoms): 115 s on 16 vCPUs (AMD EPYC)."]}